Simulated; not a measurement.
{"formula": "Sr2YRuO6", "space_group": "P2_1/c", "property": "band gap and magnetic moments under pressure", "method": {"name": "r²SCAN, from cells of slightly less and more volume with the shape and atoms relaxed, at 0 K", "program": "dft", "known_error": "In our tests of r²SCAN on nine mostly stiff crystals without moments, the gap's dE/d ln V was on average 1.0 eV from the measured one and its dE/dP 7 meV per GPa, though a soft crystal's error per GPa can be many times that, and those tests say nothing of a magnet's slopes."}, "notes": ["The remaining notes are on the crystal's structure and ground state.", "r²SCAN can choose the wrong magnetic order, or give one to a crystal that really has none."], "caution": "Some of these results are doubtful; see the notes after them.", "structure": {"cell": {"a": 5.767, "b": 5.808, "c": 9.969, "beta": 124.98}, "sites": [["Sr", "4e", 0.2585, 0.0338, 0.7508], ["Y", "2a", 0, 0, 0], ["Ru", "2d", 0.5, 0, 0.5], ["O", "4e", 0.1944, 0.0176, 0.2667], ["O", "4e", 0.2694, 0.6999, 0.0375], ["O", "4e", 0.3425, 0.2302, 0.0394]], "relaxed_in": "r²SCAN", "starting_structure": "a calculated one from the Materials Project"}, "values": {"gap_slope_with_pressure_meV_per_GPa": -5.0, "gap_slope_with_log_volume_eV": 0.75, "least_direct_gap_slope_with_log_volume_eV": 0.62, "log_moment_slope_with_log_volume": 0.11, "hydrostatic_bulk_modulus_GPa": 150}, "ground_state": {"method": "r²SCAN", "program": "dft", "energy_above_hull_meV_per_atom": 0, "band_gap_eV": 1.1, "magnetic_order": "antiferromagnetic"}, "notes_on_the_results": {"notes": ["With 2% less and more volume (steps of 0.02 in ln V), and the shape and atoms relaxed, in the same magnetic order, the pressure changes by +3.13 and −2.87 GPa, which is a bulk modulus of 150 GPa. Each 1% of volume changes a by 0.31%, b by 0.35% and c by 0.33%, and the angles too.", "The r²SCAN gap changes by −16 meV when squeezed and by +14 meV when stretched, so dE/d ln V is 0.75 eV and dE/dP is −5.0 meV per GPa.", "The least direct gap changes by −13 meV when squeezed and by +12 meV when stretched, so its dE/d ln V is 0.62 eV and its dE/dP is −4.1 meV per GPa.", "The integral of the spin density's size, which is 0.30 μB per atom, changes by −0.22% when squeezed and by +0.21% when stretched, so d ln m/d ln V is 0.11.", "A slope of under 1 eV in the volume is within the method's error, so even its sign is unsure.", "The remaining notes are on the crystal's structure and ground state.", "Without a U, the gap in r²SCAN of a compound with moments on an open d shell can be several times too narrow.", "The ground state leaves out spin–orbit coupling, which is strong on Ru, and can change or remove the moments, and with them the order and any gap."]}, "run_times": {"this_property": ["r²SCAN relaxation in a fixed cell, 7 runs (20 atoms, 150 k-points, spin-polarised): from 34 s (2 steps) to 55 s (4 steps) on 16 vCPUs (AMD EPYC), summing to 5.6 min.", "r²SCAN single point with band energies, 3 runs (20 atoms, 150 k-points, bands at 83 k-points, spin-polarised): 31 to 33 s each on 16 vCPUs (AMD EPYC), summing to 96 s.", "Together these used 1.9 vCPU-hours."]}}